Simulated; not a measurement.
{"formula": "CsRb2CdH5", "space_group": "I4/mcm", "property": "self-trapping of a carrier as a small polaron", "of": {"carrier": "electron"}, "method": {"name": "r²SCAN supercell at one k-point, searched from several distortions in PBEsol, with the carrier's self-interaction avoided by taking its energy from an orbital of the distorted, neutral cell and its forces from a run with a twentieth of it", "program": "VASP 6.6.1, with our DFT code for the permittivities", "known_error": "In 34 cases in oxides and halides, of which only three were free holes, it agreed with measurement on whether a carrier traps itself."}, "notes": ["A starting distortion around a single atom was calculated for Rb, Cs and Cd, and for no other element.", "Only a few of the crystal's bonds and sites were distorted, so a trap elsewhere isn't ruled out.", "The remaining notes are on the crystal's structure and ground state.", "The gap in r²SCAN is typically 20 to 30% too narrow, by our tests."], "structure": {"cell": {"a": 8.079, "c": 12.334}, "sites": [["Cs", "4a", 0, 0, 0.25], ["Rb", "8h", 0.1804, 0.6804, 0], ["Cd", "4b", 0, 0.5, 0.25], ["H", "4c", 0, 0, 0], ["H", "16l", 0.1269, 0.6269, 0.3413]], "relaxed_in": "r²SCAN", "starting_structure": "a calculated one from the Alexandria database"}, "values": {"trapping_energy_eV": 0.0}, "ground_state": {"method": "r²SCAN", "program": "our DFT code", "energy_above_hull_meV_per_atom": 0, "magnetic_order": "none"}, "notes_on_the_results": {"notes": ["The supercell has 72 atoms, and its images lie 11.4 Å apart. In that cell, at one mean-value k-point, away from Γ, VASP relaxed four starting distortions with PBEsol, in which none bound the electron, and then the likeliest of them with r²SCAN. In r²SCAN, at that k-point, the undistorted cell's lowest empty orbital is 67% on Rb, 17% on Cs and 17% on Cd, counting only what lies within spheres about the atoms, which would miss much of it if it is s-like.", "No self-trapped electron was found. From the likeliest starting structure it spread too far to count as localised in both functionals, even when the forces that it exerts on the atoms were artificially increased. So the trapping energy is given as 0. A large polaron, wider than the cell, isn't ruled out."]}, "run_times": {"this_property": ["Our DFT code, r²SCAN single point (18 atoms, 3×3×3 k-mesh): 7 s on 4 vCPUs (Intel Xeon).", "Our DFT code, r²SCAN DFPT Γ-point phonons, permittivity and Born charges with their ground state (18 atoms, 3×3×3 k-mesh, further k-points of its own for the field's response): 42 s on 16 vCPUs (Intel Xeon)."]}}